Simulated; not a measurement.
{"formula": "Sr3Ag3Zn2", "space_group": "Cmcm", "property": "electric field gradients and quadrupole couplings", "method": {"name": "r²SCAN", "program": "dft", "known_error": "In our tests on 74 crystals, 83 quadrupole couplings of various elements lay typically 10% from the measured ones, and within 25% four times in five, though small ones can be far off."}, "notes": ["The gradients are for atoms at rest. Vzz is the tensor's principal value of largest size. A coupling is the size of eQVzz/h, for the isotope's tabulated quadrupole moment Q (Stone, IAEA, INDC(NDS)-0833, 2021). A site's number counts its element's sites in the structure's order."], "caution": "Some of these results are doubtful; see the notes after them.", "values": {"sites": {"Sr1": {"Vzz_1e21_V_per_m2": -2.3, "asymmetry": 0.67, "isotope": "87Sr", "quadrupole_coupling_size_MHz": 17.0, "highest_NQR_line_MHz": 2.72}, "Sr2": {"Vzz_1e21_V_per_m2": 1.27, "asymmetry": 0.92, "isotope": "87Sr", "quadrupole_coupling_size_MHz": 9.39, "highest_NQR_line_MHz": 1.45}, "Ag1": {"Vzz_1e21_V_per_m2": -7.7, "asymmetry": 0.35}, "Ag2": {"Vzz_1e21_V_per_m2": 4.17, "asymmetry": 0.16}, "Zn": {"Vzz_1e21_V_per_m2": 2.65, "asymmetry": 0.03, "Vzz_axis": "at 82° to its shortest bond (to Ag)", "isotope": "67Zn", "quadrupole_coupling_size_MHz": 7.82, "highest_NQR_line_MHz": 2.34}}}, "structure": {"cell": {"a": 4.676, "b": 11.396, "c": 15.868}, "sites": [["Sr", "4c", 0, 0.1186, 0.25], ["Sr", "8f", 0, 0.4061, 0.104], ["Ag", "4c", 0, 0.8171, 0.25], ["Ag", "8f", 0, 0.1199, 0.0392], ["Zn", "8f", 0, 0.297, 0.5972]], "relaxed_in": "r²SCAN", "starting_structure": "a calculated one from the Alexandria database"}, "ground_state": {"method": "r²SCAN", "program": "dft", "energy_above_hull_meV_per_atom": 11, "magnetic_order": "none"}, "notes_on_the_results": {"notes": ["Among the atoms of Zn, Vzz lies along 2 different directions.", "At Sr1, Sr2, Ag1 and Ag2, a coarser mesh of k-points may change the gradient by up to a quarter, or by 0.04 × 10²¹ V/m² where it is small.", "Where the asymmetry is near 1, Vzz's sign and axis say little."]}, "run_times": {"this_property": ["r²SCAN single point with electric field gradients, 2 runs (16 atoms): 24 s (288 k-points) and 36 s (480 k-points) on 16 vCPUs (AMD EPYC)."]}}